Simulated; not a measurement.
{"formula": "SrSn4Te5", "space_group": "Immm", "property": "Bader charges", "method": {"name": "r²SCAN+rVV10, with Bader's analysis of the density", "program": "our DFT code", "known_error": "In our tests on over 100 crystals, our DFT code's and VASP's mean charges of an element differed by 0.01 e in the median, and by about 0.3 e at most, in perchlorates, where our DFT code's match a calculation with all the electrons."}, "notes": ["Sites are numbered by element in the order of the structure's list, and are given only where an element's atoms differ by 0.05 e or more.", "A Bader charge is not an oxidation state: in a salt it's usually smaller, and in an alloy it also counts how the atoms share the space.", "Our own script averages the atoms' charges, and gives any maximum of the density on a bond between two like atoms of a non-metal or metalloid to those atoms.", "The values leave out spin–orbit coupling.", "The remaining notes are on the crystal's structure and ground state.", "The ground state's two gaps alone don't show whether spin–orbit coupling has inverted the bands.", "Without spin–orbit coupling, a narrow gap in r²SCAN+rVV10 of a compound of Sb, Te, Hg or Tl can be too wide as well as too narrow.", "With spin–orbit coupling a gap in r²SCAN+rVV10 is usually too narrow, unless the bands are inverted, so it needn't be nearer the real one than the gap without."], "values": {"mean_charges_e": {"Sr": 1.45, "Sn": 0.71, "Te": -0.86}, "charges_of_unlike_sites_e": {"Te1": -0.96, "Te2": -0.96, "Te3": -0.71}, "mean_basin_volumes_Å3": {"Sr": 20.1, "Sn": 26.2, "Te": 40.9}}, "structure": {"cell": {"a": 4.526, "b": 6.401, "c": 22.737}, "sites": [["Sr", "2a", 0, 0, 0], ["Sn", "4i", 0, 0, 0.2024], ["Sn", "4i", 0, 0, 0.3989], ["Te", "2d", 0.5, 0, 0.5], ["Te", "4j", 0.5, 0, 0.1054], ["Te", "4j", 0.5, 0, 0.3013]], "relaxed_in": "r²SCAN+rVV10", "starting_structure": "a calculated one from the Alexandria database"}, "ground_state": {"method": "r²SCAN+rVV10", "program": "our DFT code", "energy_above_hull_meV_per_atom": 28, "magnetic_order": "none"}, "run_times": {"this_property": ["Our DFT code, r²SCAN+rVV10 single point with Bader charges (10 atoms, 120 k-points): 28 s on 4 vCPUs (AMD EPYC)."]}}